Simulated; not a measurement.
{"what": "the Si 2p XPS line at a defect", "defect": "interstitial H", "place": "5.5 Å into the Si from interface 1, Si(001) under Si₄O₅N₂", "stack": "Si₄O₅N₂ on Si(001)", "series": ["XPS lines: interstitial H in a stack of Si₄O₅N₂ on Si(001), by its depth at interface 1, Si(001) under Si₄O₅N₂"], "model": "The clean cell has 236 atoms and is 11.5 × 11.5 Å in the plane. It repeats 18 Å of Si and 11 Å of amorphous Si₄O₅N₂, with no vacuum. In the plane the Si has r²SCAN's lattice constant (a = 5.444 Å). The film is one small, fully bonded network of about 2.4 g/cm³, which stands in for the glass. The channel's atoms with one, two and three bonds to O or N number 4, 4 and 1 at interface 1, and 4, 5 and 3 at interface 2. The cell is one of 48 networks that were annealed by switching bonds under a model of springs, with six H atoms on chosen sorts of site. The learned potential PET-MAD relaxed the lowest, and r²SCAN chose among eight for a low energy, a clean gap, a small field in the channel and a usual density. The cell was aged until 47 anneals and pushes with PET-MAD proposed nothing that r²SCAN put 0.01 eV lower. r²SCAN then relaxed its atoms and its period. A real interface has many local structures, and this is only one.", "method": "XPS binding energies by ΔSCF in VASP 6.6.1, with plane waves to 420 eV and PAW potentials, in the screened hybrid HSE06, the meta-GGA r²SCAN and the GGA PBEsol, each self-consistent. A binding energy is the total energy with one core electron taken from one atom, less the ground state's, with the atoms held. The valence electrons relax about the hole. The hole is spherical and has no spin, and the other core electrons are frozen, so there are no multiplets, spin–orbit splittings, satellites or widths. The structures were relaxed beforehand in our DFT code's HSE06. The runs have the one k-point (¼, ¼, ¼). The electron leaves the cell, and the hole's periodic images are removed by this study's own solution of Komsa and Pasquarello's model, with the layers' calculated optical permittivities. That leaves a lone hole at its nearest interface, with the thick layer on each side going on for ever, and with any layer of under 8.5 Å between them as it is. No layer has free carriers. The defect has the lowest form that a search found near its site, from starts that were built by rule or proposed by learned potentials. It's named as it was built, and its bonds show what it became. Only a few of the added and near atoms have a hole. Most near ones were picked for a bond to an added atom or for the largest change of their potential in our DFT code, so they aren't typical. Each charge has the spin that a search for lower electronic states found in our DFT code, and keeps it with the hole. Of the charges that stayed at the defect, those given are up to three that HSE06 has lowest as the Fermi level crosses the gap of Si, with the one at its top, and the neutral one of a bare O vacancy. None under −4 was tried, and those over +4 only for some impurities and added protons. The defect's own images are removed by that model too, with static permittivities, and its cell is lined up with the clean stack at the far atoms. The PAW files are H, N, O and Si_GW. VASP's warning from BRMIX comes once, as a charged cell's run starts from neutral atoms' densities, and is harmless there. Where mixing didn't settle, a run went on by direct minimisation, and any error from FEXCP is that first try's.", "known_errors": "Against measurements, this study's HSE06 values (r²SCAN's at metals) were off on average by 0.32 eV (28.4%) in 55 shifts of atoms at interfaces or defects (with the right sign in 50 of the 51 of 0.3 eV or more), 0.33 eV (12.1%) in 16 shifts between layers (with the right sign in 16 of the 16 of 0.3 eV or more) and 0.42 eV (42% of a typical shift of 1 eV) in 38 lines counted from another element's or from a metal's Fermi level. Our marks are 25% with nine right signs in ten for each of the first two groups, and 0.5 eV for the third. By those, the first misses. Without GeO₂'s values, whose miss led us to change Ge's PAW file, the first group was 0.29 eV (26.6%) off, and the first misses. 49 more measured values have no calculated one. A measured peak's assignment to a bonding is itself often inferred, and some were measured on another shell, as Ga's and Ge's 3d. Of the shifts in the first two groups, Si's 36 were 0.20 eV (10.8%) off. As a test of the frozen core, HSE06's shifts between gas molecules were set against all-electron ΔSCF in PySCF: Si 2p was, on average over 5 shifts, 0.26 eV (12%) too large. In r²SCAN, a cell of twice the area moved six shifts in three clean stacks by up to 0.04 eV (4% of a shift of 1 eV), and a 4 × 4 mesh of k-points by up to 0.01. A shift between two layers includes this model's interface dipole. Its error can only be judged from the band offsets, which have the functional's own error too. Over this study's defects the size checks average 0.02, 0.03 and 0.07 eV at charges 0, ±1 and ±2 (about 9, 3 and 6% of the initial-state changes), though far-reaching forms have none. At ±3 and ±4, where few have one, the correction for the defect's images averages 0.4 eV (25%). No higher charge has one, so those are the least sure. ", "notes": ["No value is given where the hole pulls an empty level under the filled ones, and draws electrons into it, which sudden photoemission need not do. That is so in r²SCAN and PBEsol for Si84 in charge +1 and Si75 in charge +1.", "No value is given where it wasn't run, as r²SCAN's hole had drawn electrons into an empty level. That is so in HSE06 for Si75 in charge +1."], "conventions": "A shift is positive where the binding energy is higher, and counts from a layer's mean line in the clean stack: Si 2p from that of the Si. A mean line is that of the layer's regular inner atoms, with their mean initial state and the mean screening of up to three of them. A shift's initial-state part is that of the core's Kohn–Sham level in the ground state, and its final-state part is the rest, which comes from how the hole is screened. Each binding energy is calculated as a difference from the same line in a gas, and put on an absolute scale by the measured Si 2p at 107.3 eV in SiH₄ (as given in Ozaki, arXiv:1607.05544, 2016). A shift uses no measured value. The valence edge of Si is its bulk's, at the layer's middle in the clean stack, in each functional's own bands, and a crystal's includes spin–orbit coupling. Its distance from this cell's last filled level is our DFT code's, with r²SCAN's for PBEsol. A measurement from the Fermi level is higher by that level's height over the edge. An IAO charge is an atom's charge in our DFT code's intrinsic atomic orbitals, in HSE06, without the hole. Atoms keep their numbers in the clean stack. A depth counts from the plane that divides two layers, which an interface's own atoms can lie on either side of. Both interfaces are Si(001) under Si₄O₅N₂. Added atoms follow the last. A change is an atom's binding energy with the defect, less its own in the clean stack. Places in Å count from the defect's centre, with z across the layers. A size check is what a cell of twice the area, relaxed again, would add to a line's initial-state part, going by the potential at that atom in our DFT code's HSE06. The values don't include it.", "mean_lines_of_the_clean_stack": [{"line": "Si 2p", "layer": "Si", "inner_atoms": 81, "of_which_a_hole_counts_in_the_mean": 1, "shift_eV": "the zero", "Si 2p binding energy from the valence edge of Si, eV": {"HSE06": 99.16, "r²SCAN": 99.3, "PBEsol": 99.62}, "standard_deviation_of_their_initial_state_shifts_in_PBEsol_eV": 0.12, "slope_of_the_layer's_initial_state_shifts_along_z_in_PBEsol_eV_per_nm": 0.03, "part of the line that is screening by the other layers, in the continuum model, eV": 0.02}, {"line": "Si 2p", "layer": "amorphous Si₄O₅N₂", "inner_atoms": 14, "of_which_a_hole_counts_in_the_mean": 3, "shift_eV": {"HSE06": 3.64, "r²SCAN": 3.76, "PBEsol": 3.39}, "Si 2p binding energy from the valence edge of Si, eV": {"HSE06": 102.8, "r²SCAN": 103.06, "PBEsol": 103.01}, "standard_deviation_of_their_initial_state_shifts_in_PBEsol_eV": 0.24, "slope_of_the_layer's_initial_state_shifts_along_z_in_PBEsol_eV_per_nm": -0.26, "part of the line that is screening by the other layers, in the continuum model, eV": -0.2}], "the_same_atoms_in_the_clean_stack": [{"atom": "Si84", "place": "4.9 Å into the Si from interface 1", "bonds_angstrom": {"Si77": 2.362, "Si94": 2.372, "Si75": 2.392, "Si96": 2.396}, "iao_charge": 0.01, "Si 2p shift, eV": {"HSE06": 0.16, "r²SCAN": 0.15, "PBEsol": 0.14}, "parts_of_PBEsol's_shift_eV": {"initial_state": 0.16, "final_state": -0.02}}, {"atom": "Si75", "place": "6.4 Å into the Si from interface 1", "bonds_angstrom": {"Si86": 2.322, "Si66": 2.352, "Si71": 2.359, "Si84": 2.392}, "iao_charge": 0.0, "Si 2p shift, eV": {"HSE06": -0.01, "r²SCAN": -0.01, "PBEsol": -0.01}, "parts_of_PBEsol's_shift_eV": {"initial_state": -0.01, "final_state": 0.0}}, {"atom": "Si86", "place": "5.1 Å into the Si from interface 1", "bonds_angstrom": {"Si98": 2.311, "Si75": 2.322, "Si78": 2.35, "Si95": 2.35}, "iao_charge": 0.0, "Si 2p shift, eV": {"HSE06": -0.14, "r²SCAN": -0.13, "PBEsol": -0.12}, "parts_of_PBEsol's_shift_eV": {"initial_state": -0.15, "final_state": 0.03}}], "with_the_defect": [{"charge": "+1", "net_spin_moment_mu_B": 0, "Fermi levels at which our DFT code's HSE06 has it lowest of the charges that stayed at the defect, in eV over the valence edge of Si where that layer comes nearest, in a gap of 1.13 eV": [0.0, 0.83], "place": "5.4 Å into the Si from interface 1", "new_bonds_angstrom": {"Si75–H237": 1.64, "Si84–H237": 1.61}, "broken_bonds_angstrom": {"Si75–Si84": 3.17}, "atoms_with_a_hole": [{"atom": "Si84", "which": "bonded to the added H", "place": "4.6 Å into the Si from interface 1", "bonds_angstrom": {"H237": 1.608, "Si77": 2.344, "Si94": 2.354, "Si96": 2.375}, "iao_charge": 0.21, "Si 2p shift, eV": {"HSE06": 1.2}, "change_eV": {"HSE06": 1.04}, "size_check_eV": 0.01}, {"atom": "Si75", "which": "bonded to the added H", "place": "6.6 Å into the Si from interface 1", "bonds_angstrom": {"H237": 1.635, "Si86": 2.306, "Si66": 2.319, "Si71": 2.335}, "iao_charge": 0.22, "size_check_eV": 0.0}, {"atom": "Si86", "which": "2.8 Å from the defect's centre", "place": "5.1 Å into the Si from interface 1", "bonds_angstrom": {"Si75": 2.306, "Si98": 2.313, "Si78": 2.335, "Si95": 2.352}, "iao_charge": 0.0, "Si 2p shift, eV": {"HSE06": 0.29, "r²SCAN": 0.27, "PBEsol": 0.22}, "parts_of_PBEsol's_shift_eV": {"initial_state": 0.21, "final_state": 0.01}, "change_eV": {"HSE06": 0.43, "r²SCAN": 0.4, "PBEsol": 0.35}, "parts_of_PBEsol's_change_eV": {"initial_state": 0.36, "final_state": -0.01}, "size_check_eV": 0.0}], "near_atoms_angstrom": {"H237": [0.0, 0.0, 0.0], "Si84": [-0.17, 1.41, 0.76], "Si75": [-0.21, -1.06, -1.23], "Si86": [-0.25, -2.8, 0.28], "Si96": [1.84, 1.29, 2.03], "Si71": [1.82, -0.84, -2.37], "Si94": [-2.13, 1.09, 2.01], "Si77": [-0.21, 3.01, -0.95], "Si66": [-2.2, -0.81, -2.39], "Si98": [1.74, -2.6, 1.45], "Si107": [1.74, -0.84, 3.01], "Si95": [-2.1, -2.72, 1.72], "Si88": [3.67, 1.11, 0.5], "Si80": [3.68, -0.79, -0.94], "Si102": [-2.04, -0.93, 3.3], "Si72": [1.76, 2.98, -2.27], "Si82": [-3.99, 1.08, 0.5]}, "PBEsol's initial-state changes of the near atoms' lines, with no hole, eV": {"Si84 2p": 0.86, "Si75 2p": 0.91, "Si86 2p": 0.36, "Si96 2p": 0.35, "Si71 2p": 0.37, "Si94 2p": 0.37, "Si77 2p": 0.39, "Si66 2p": 0.38, "Si98 2p": 0.33, "Si107 2p": 0.34, "Si95 2p": 0.32, "Si88 2p": 0.31, "Si80 2p": 0.32, "Si102 2p": 0.33, "Si72 2p": 0.3, "Si82 2p": 0.3}}, {"charge": "−1", "net_spin_moment_mu_B": 0, "Fermi levels at which our DFT code's HSE06 has it lowest of the charges that stayed at the defect, in eV over the valence edge of Si where that layer comes nearest, in a gap of 1.13 eV": [0.83, 1.13], "place": "7.4 Å into the Si from interface 1", "new_bonds_angstrom": {"Si75–H237": 1.66}, "atoms_with_a_hole": [{"atom": "Si84", "which": "2.7 Å from the defect's centre", "place": "4.8 Å into the Si from interface 1", "bonds_angstrom": {"Si77": 2.359, "Si94": 2.36, "Si96": 2.376, "Si75": 2.393}, "iao_charge": -0.03, "Si 2p shift, eV": {"HSE06": -0.48, "r²SCAN": -0.47, "PBEsol": -0.4}, "parts_of_PBEsol's_shift_eV": {"initial_state": -0.35, "final_state": -0.05}, "change_eV": {"HSE06": -0.64, "r²SCAN": -0.62, "PBEsol": -0.54}, "parts_of_PBEsol's_change_eV": {"initial_state": -0.51, "final_state": -0.03}, "size_check_eV": 0.02}, {"atom": "Si75", "which": "bonded to the added H", "place": "6.5 Å into the Si from interface 1", "bonds_angstrom": {"H237": 1.665, "Si66": 2.337, "Si71": 2.345, "Si84": 2.393, "Si86": 2.466}, "iao_charge": 0.09, "Si 2p shift, eV": {"HSE06": -0.48, "r²SCAN": -0.47, "PBEsol": -0.43}, "parts_of_PBEsol's_shift_eV": {"initial_state": -0.45, "final_state": 0.02}, "change_eV": {"HSE06": -0.47, "r²SCAN": -0.46, "PBEsol": -0.42}, "parts_of_PBEsol's_change_eV": {"initial_state": -0.43, "final_state": 0.01}, "size_check_eV": 0.02}, {"atom": "Si86", "which": "4.1 Å from the defect's centre", "place": "5.2 Å into the Si from interface 1", "bonds_angstrom": {"Si98": 2.325, "Si95": 2.363, "Si78": 2.364, "Si75": 2.466}, "iao_charge": -0.11, "Si 2p shift, eV": {"HSE06": -0.87, "r²SCAN": -0.84, "PBEsol": -0.73}, "parts_of_PBEsol's_shift_eV": {"initial_state": -0.66, "final_state": -0.07}, "change_eV": {"HSE06": -0.73, "r²SCAN": -0.71, "PBEsol": -0.61}, "parts_of_PBEsol's_change_eV": {"initial_state": -0.51, "final_state": -0.1}, "size_check_eV": 0.01}], "near_atoms_angstrom": {"H237": [0.0, 0.0, 0.0], "Si75": [-0.04, -1.41, 0.89], "Si77": [-0.06, 2.03, 1.13], "Si60": [1.91, 0.13, -1.61], "Si58": [-1.98, 0.14, -1.65], "Si84": [0.0, 0.22, 2.64], "Si71": [1.96, -1.8, -0.28], "Si66": [-2.01, -1.79, -0.31], "Si72": [1.9, 2.03, -0.2], "Si68": [-1.96, 2.03, -0.24], "Si48": [-0.01, 0.13, -2.96], "Si86": [-0.11, -3.5, 2.2], "Si80": [3.85, -1.73, 1.09], "Si74": [-3.88, -1.79, 1.12], "Si94": [-1.92, 0.13, 4.02], "Si96": [1.94, 0.31, 4.01], "Si62": [1.92, -3.74, -1.59]}, "PBEsol's initial-state changes of the near atoms' lines, with no hole, eV": {"Si75 2p": -0.43, "Si77 2p": -0.34, "Si60 2p": -0.33, "Si58 2p": -0.33, "Si84 2p": -0.51, "Si71 2p": -0.45, "Si66 2p": -0.49, "Si72 2p": -0.29, "Si68 2p": -0.29, "Si48 2p": -0.26, "Si86 2p": -0.51, "Si80 2p": -0.26, "Si74 2p": -0.27, "Si94 2p": -0.31, "Si96 2p": -0.31, "Si62 2p": -0.26}}], "agreement_of_the_functionals_on_the_changes": {"margin": 0.1, "all methods": {"on_each_atom's_sign": {"agree": 4, "disagree": 0}, "on_each_pair's_order": {"agree": 5, "disagree": 0, "too_close_to_tell": 1}}, "r²SCAN against HSE06": {"on_each_atom's_sign": {"agree": 4, "disagree": 0}, "on_each_pair's_order": {"agree": 5, "disagree": 0, "too_close_to_tell": 1}, "mean_difference": 0.005, "mean_absolute_difference_as_percent_of_the_mean_size": 3.5, "mean_absolute_difference_in_changes_between_atoms_as_percent_of_their_mean_size": 4.4}, "PBEsol against HSE06": {"on_each_atom's_sign": {"agree": 4, "disagree": 0}, "on_each_pair's_order": {"agree": 5, "disagree": 0, "too_close_to_tell": 1}, "mean_difference": 0.0475, "mean_absolute_difference_as_percent_of_the_mean_size": 15.4, "mean_absolute_difference_in_changes_between_atoms_as_percent_of_their_mean_size": 17.8}}, "median minutes for one hole on 32 CPUs, with each functional starting from the last one's orbitals": {"PBEsol": 3.4, "r²SCAN": 4.5, "HSE06": 17.3}, "run_times": ["single points of the ground state in VASP, in PBEsol, then r²SCAN, then HSE06, 3 runs (236 to 237 atoms): 1,782 to 2,409 s each on 32 vCPUs (AMD EPYC, Intel Xeon).", "single points with a core hole in VASP, in PBEsol, then r²SCAN, then HSE06, 12 runs (236 to 237 atoms): 1,130 to 2,229 s each on 32 vCPUs (AMD EPYC, Intel Xeon).", "single points with a core hole in VASP, in PBEsol, then r²SCAN (237 atoms): 760 s on 32 vCPUs (AMD EPYC)."]}